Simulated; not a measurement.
{"formula": "CaNiP2", "space_group": "I-4m2", "property": "orbital make-up of the electronic states", "method": {"name": "r²SCAN, with Löwdin's projections of the states", "program": "our DFT code", "known_error": "In our tests on 61 crystals, our DFT code and VASP agreed within 0.05 eV on a centre and 1 point on a share nine times in ten, but another choice of orbitals often changes a share by 10 to 60% of itself, and typically moves a centre by 0.1 eV, or by 0.3 for an early metal's d and 0.7 for a metal's p."}, "notes": ["Our DFT code projects the states on free atoms' orbitals, made orthogonal by Löwdin's method, and our own script averages over energy, so counts and shares are approximate.", "A shell's centre is the mean energy of the middle 80% of its filled states, over all its element's atoms, and its marks are the means around their 10% and 90% points. Its count includes its share of the bonds, so a formally empty shell has one too.", "Energies are from the Fermi level, and states are counted down to −12 eV, or −17 for P 3p. A shell may have gaps between its marks, so its centre is a mean and needn't be a level. Weight in a distant band can pull a mark far out, and the centre too.", "Densities of states are of both spins, and are converged to about 5%, except beside narrow peaks and in dips. Those at the Fermi level are averaged over about 0.1 eV, so beside a steep edge they take in its tail.", "The rest of the states lies in shells that aren't named, such as most elements' outer s, or in no orbital, as between the atoms. Most metals' empty p shells aren't projected on, so their neighbours' counts and shares take in part of that weight.", "The empty d shell of Ca is projected on for the shares, and not for the counts.", "The d shell of Ca is wide enough to take in part of the neighbours' states, so its weight at the Fermi level can be too high."], "structure": {"cell": {"a": 3.872, "c": 9.058}, "sites": [["Ca", "2a", 0, 0, 0], ["Ni", "2c", 0, 0.5, 0.25], ["P", "4e", 0, 0, 0.3766]], "relaxed_in": "r²SCAN", "starting_structure": "a calculated one from the Alexandria database"}, "values": {"filled_shells": {"Ni 3d": {"electrons_per_atom": 8.9, "centre_eV": -2.15, "lower_mark_eV": -4.0, "upper_mark_eV": -0.8}, "P 3p": {"electrons_per_atom": 4.0, "centre_eV": -3.52, "lower_mark_eV": -6.5, "upper_mark_eV": -0.8}}, "states_at_the_fermi_level_per_eV_per_atom": 0.52, "mean_states_per_eV_per_atom_in_ranges_from_the_fermi_level": {"−1.5 to 0 eV": 0.78, "−0.3 to 0 eV": 0.57, "0 to 0.3 eV": 0.46, "0 to 1.5 eV": 0.29}, "shares_at_the_fermi_level_percent": {"P 3p": 44, "Ni 3d": 34, "Ca 3d": 13, "the rest": 9}, "states_at_the_fermi_level_per_eV_per_atom_of_its_element": {"Ca 3d": 0.26, "Ni 3d": 0.7, "P 3p": 0.46}}, "ground_state": {"method": "r²SCAN", "program": "our DFT code", "energy_above_hull_meV_per_atom": 94, "magnetic_order": "none"}, "notes_on_the_results": {"notes": ["Within 1.5 eV of the Fermi level the density of states, per eV and atom and averaged over about 0.1 eV, is highest (1.58) at the lower end of that range. Within 1.5 eV of the Fermi level it is lowest (0.16) at the upper end of that range."]}, "run_times": {"this_property": ["Our DFT code, r²SCAN single point with density of states, 2 runs (4 atoms, 10×10×10 k-mesh, 18×18×18 k-mesh for the density of states): 61 to 85 s each on 4 vCPUs (Intel Xeon).", "Of these, the runs added for the analysis of the shells (methods run: r²SCAN) used 4.1 vCPU-minutes.", "Of these, the runs added for the analysis of the Fermi level (methods run: r²SCAN) used 5.7 vCPU-minutes.", "A calculation may also rest on runs that weren't added for it."]}}